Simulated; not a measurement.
{"formula": "Fe2RuGa", "space_group": "P4/mmm", "property": "Bader charges", "method": {"name": "r²SCAN, with Bader's analysis of the density", "program": "our DFT code", "known_error": "In our tests on over 100 crystals, our DFT code's and VASP's mean charges of an element differed by 0.01 e in the median, and by about 0.3 e at most, in perchlorates, where our DFT code's match a calculation with all the electrons."}, "notes": ["A Bader charge is not an oxidation state: in a salt it's usually smaller, and in an alloy it also counts how the atoms share the space.", "Our own script averages the atoms' charges, and gives any maximum of the density on a bond between two like atoms of a non-metal or metalloid to those atoms.", "Electrons between the atoms, as in an electride, count as an atom's unless the density has a maximum there.", "The remaining notes are on the crystal's structure and ground state.", "r²SCAN puts the magnetic metals Cr, Fe and Co too low in energy beside many of their compounds, so one that has been made can seem unstable, most of all where that element is among its competing phases.", "r²SCAN can give a metal moments that are too large, or that the real one lacks, and can choose the wrong order."], "caution": "The crystal's structure or ground state is in some doubt; see the notes after the results.", "values": {"mean_charges_e": {"Fe": 0.28, "Ru": -0.67, "Ga": 0.12}, "mean_basin_volumes_Å3": {"Fe": 11.4, "Ru": 16.7, "Ga": 12.5}}, "structure": {"cell": {"a": 3.646, "c": 3.917}, "sites": [["Fe", "2e", 0, 0.5, 0.5], ["Ru", "1a", 0, 0, 0], ["Ga", "1c", 0.5, 0.5, 0]], "relaxed_in": "r²SCAN", "starting_structure": "a calculated one from the Alexandria database"}, "ground_state": {"method": "r²SCAN", "program": "our DFT code", "energy_above_hull_meV_per_atom": 46, "magnetic_order": "ferromagnetic"}, "notes_on_the_results": {"notes": ["The remaining notes are on the crystal's structure and ground state.", "The ground state leaves out spin–orbit coupling, which is strong on Ru, and can change or remove the moments, and with them the order and any gap."]}, "run_times": {"this_property": ["Our DFT code, r²SCAN single point with Bader charges (4 atoms, 3,888 k-points, spin-polarised): 89 s on 4 vCPUs (Intel Xeon)."]}}